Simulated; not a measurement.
{"formula": "Pb3TiO5", "space_group": "P2_1", "property": "Raman spectrum", "method": {"name": "harmonic modes at Γ, from force constants, Born charges and Raman tensors by perturbation theory in r²SCAN, with Placzek's formula for a powder's areas at 532 nm and 300 K, off resonance", "program": "The DFT code, with our own scripts for the modes, their symmetries and their areas", "known_error": "In our tests on 40 insulators, half of 110 measured Raman lines were met within 1.4%, and nine in ten within 7%; the line of largest area was the one that is measured strongest in 8 of 10 crystals (whose spectra we took from memory), and no efficiency was set against a measured one."}, "notes": ["Strongest means of largest area. Widths aren't calculated, and a narrow line may stand taller.", "Only a few kinds of bond are examined in naming a mode's motion, so it may also stretch others.", "The vibrations are calculated without spin–orbit coupling, which can shift them with such heavy atoms.", "Stability away from Γ wasn't calculated.", "The remaining notes are on the crystal's structure and ground state.", "In a wide-gap oxide of Ti, V, Nb, Ta, Mo or W, the gap in r²SCAN is typically 0 to 15% below the measured edge of absorption, by our tests.", "With spin–orbit coupling a gap in r²SCAN is usually too narrow, so it needn't be nearer the real one than the gap without."], "values": {"lines_allowed_by_symmetry": 51, "strongest_line_cm-1": 148, "strongest_line_percent_of_area": 21, "strongest_line_efficiency_1e-9_per_cm_per_sr": 390, "total_efficiency_1e-9_per_cm_per_sr": 1900, "lines": [{"frequency_cm-1": 29, "symmetry": "A", "area_percent_of_strongest": null, "kinetic_energy_and_motion": "Pb 86%"}, {"frequency_cm-1": 40, "symmetry": "A", "area_percent_of_strongest": null, "kinetic_energy_and_motion": "Pb 92%"}, {"frequency_cm-1": 49, "symmetry": "B", "area_percent_of_strongest": null, "kinetic_energy_and_motion": "Pb 94%"}, {"frequency_cm-1": 53, "symmetry": "B", "area_percent_of_strongest": 3, "kinetic_energy_and_motion": "Pb 83%"}, {"frequency_cm-1": 54, "symmetry": "A", "area_percent_of_strongest": 12, "kinetic_energy_and_motion": "Pb 97%"}, {"frequency_cm-1": 64, "symmetry": "B", "area_percent_of_strongest": 17, "kinetic_energy_and_motion": "Pb 88%"}, {"frequency_cm-1": 71, "symmetry": "B", "area_percent_of_strongest": 6, "kinetic_energy_and_motion": "Pb 87%"}, {"frequency_cm-1": 72, "symmetry": "A", "area_percent_of_strongest": 15, "kinetic_energy_and_motion": "Pb 91%"}, {"frequency_cm-1": 76, "symmetry": "A", "area_percent_of_strongest": 7, "kinetic_energy_and_motion": "Pb 96%"}, {"frequency_cm-1": 81, "symmetry": "B", "area_percent_of_strongest": 3, "kinetic_energy_and_motion": "Pb 86%"}, {"frequency_cm-1": 81, "symmetry": "A", "area_percent_of_strongest": 6, "kinetic_energy_and_motion": "Pb 90%"}, {"frequency_cm-1": 88, "symmetry": "A", "area_percent_of_strongest": 10, "kinetic_energy_and_motion": "Pb 49%, O 38%"}, {"frequency_cm-1": 97, "symmetry": "B", "area_percent_of_strongest": 9, "kinetic_energy_and_motion": "Pb 45%, O 41%"}, {"frequency_cm-1": 110, "symmetry": "A", "area_percent_of_strongest": 26, "kinetic_energy_and_motion": "Pb 85%"}, {"frequency_cm-1": 112, "symmetry": "B", "area_percent_of_strongest": 16, "kinetic_energy_and_motion": "Pb 77%, O 20%"}, {"frequency_cm-1": 124, "symmetry": "A", "area_percent_of_strongest": 17, "kinetic_energy_and_motion": "O 72%, Pb 21%"}, {"frequency_cm-1": 127, "symmetry": "B", "area_percent_of_strongest": 12, "kinetic_energy_and_motion": "Pb 65%, O 33%"}, {"frequency_cm-1": 132, "symmetry": "B", "area_percent_of_strongest": 16, "kinetic_energy_and_motion": "O 52%, Pb 30%, Ti 19%; shifts TiO₄ groups"}, {"frequency_cm-1": 148, "symmetry": "A", "area_percent_of_strongest": 100, "kinetic_energy_and_motion": "Pb 51%, O 34%, Ti 15%"}, {"frequency_cm-1": 162, "symmetry": "B", "area_percent_of_strongest": 7, "kinetic_energy_and_motion": "O 61%, Pb 23%, Ti 16%"}, {"frequency_cm-1": 167, "symmetry": "A", "area_percent_of_strongest": 17, "kinetic_energy_and_motion": "O 69%, Ti 22%"}, {"frequency_cm-1": 176, "symmetry": "B", "area_percent_of_strongest": 3, "kinetic_energy_and_motion": "O 80%, Pb 18%; turns TiO₄ groups"}, {"frequency_cm-1": 187, "symmetry": "A", "area_percent_of_strongest": 5, "kinetic_energy_and_motion": "O 87%; turns TiO₄ groups"}, {"frequency_cm-1": 195, "symmetry": "A", "area_percent_of_strongest": 11, "kinetic_energy_and_motion": "O 78%"}, {"frequency_cm-1": 205, "symmetry": "B", "area_percent_of_strongest": 2, "kinetic_energy_and_motion": "Ti 48%, O 42%; shifts TiO₄ groups"}, {"frequency_cm-1": 218, "symmetry": "A", "area_percent_of_strongest": 3, "kinetic_energy_and_motion": "O 62%, Ti 29%"}, {"frequency_cm-1": 231, "symmetry": "A", "area_percent_of_strongest": 2, "kinetic_energy_and_motion": "O 86%"}, {"frequency_cm-1": 234, "symmetry": "B", "area_percent_of_strongest": 2, "kinetic_energy_and_motion": "O 88%"}, {"frequency_cm-1": 244, "symmetry": "B", "area_percent_of_strongest": 1, "kinetic_energy_and_motion": "O 87%; stretches Pb–O"}, {"frequency_cm-1": 282, "symmetry": "A", "area_percent_of_strongest": 14, "kinetic_energy_and_motion": "O 82%, Ti 16%; bends TiO₄ groups"}, {"frequency_cm-1": 290, "symmetry": "B", "area_percent_of_strongest": 18, "kinetic_energy_and_motion": "O 92%; bends TiO₄ groups"}, {"frequency_cm-1": 298, "symmetry": "A", "area_percent_of_strongest": 7, "kinetic_energy_and_motion": "O 88%; bends TiO₄ groups"}, {"frequency_cm-1": 319, "symmetry": "B", "area_percent_of_strongest": 7, "kinetic_energy_and_motion": "O 80%, Ti 19%; bends TiO₄ groups"}, {"frequency_cm-1": 338, "symmetry": "A", "area_percent_of_strongest": 14, "kinetic_energy_and_motion": "O 87%; bends TiO₄ groups"}, {"frequency_cm-1": 339, "symmetry": "B", "area_percent_of_strongest": 5, "kinetic_energy_and_motion": "O 83%, Ti 15%; bends TiO₄ groups"}, {"frequency_cm-1": 346, "symmetry": "A", "area_percent_of_strongest": 15, "kinetic_energy_and_motion": "O 94%; bends TiO₄ groups"}, {"frequency_cm-1": 359, "symmetry": "B", "area_percent_of_strongest": 2, "kinetic_energy_and_motion": "O 92%; bends TiO₄ groups"}, {"frequency_cm-1": 377, "symmetry": "B", "area_percent_of_strongest": 3, "kinetic_energy_and_motion": "O 92%; bends TiO₄ groups"}, {"frequency_cm-1": 383, "symmetry": "A", "area_percent_of_strongest": 6, "kinetic_energy_and_motion": "O 89%; bends TiO₄ groups"}, {"frequency_cm-1": 396, "symmetry": "A", "area_percent_of_strongest": 2, "kinetic_energy_and_motion": "O 84%; stretches Pb–O"}, {"frequency_cm-1": 397, "symmetry": "B", "area_percent_of_strongest": 2, "kinetic_energy_and_motion": "O 91%; stretches Pb–O"}, {"frequency_cm-1": 471, "symmetry": "A", "area_percent_of_strongest": 1, "kinetic_energy_and_motion": "O 95%; stretches Pb–O"}, {"frequency_cm-1": 517, "symmetry": "B", "area_percent_of_strongest": 2, "kinetic_energy_and_motion": "O 96%; stretches Pb–O"}, {"frequency_cm-1": 617, "symmetry": "A", "area_percent_of_strongest": 2, "kinetic_energy_and_motion": "O 65%, Ti 35%; stretches Ti–O antisymmetrically"}, {"frequency_cm-1": 617, "symmetry": "B", "area_percent_of_strongest": 3, "kinetic_energy_and_motion": "O 66%, Ti 33%; stretches Ti–O antisymmetrically"}, {"frequency_cm-1": 638, "symmetry": "B", "area_percent_of_strongest": 5, "kinetic_energy_and_motion": "O 65%, Ti 35%; stretches Ti–O antisymmetrically"}, {"frequency_cm-1": 645, "symmetry": "A", "area_percent_of_strongest": 13, "kinetic_energy_and_motion": "O 66%, Ti 34%; stretches Ti–O antisymmetrically"}, {"frequency_cm-1": 664, "symmetry": "A", "area_percent_of_strongest": 5, "kinetic_energy_and_motion": "O 65%, Ti 35%; stretches Ti–O antisymmetrically"}, {"frequency_cm-1": 747, "symmetry": "B", "area_percent_of_strongest": 1, "kinetic_energy_and_motion": "O 70%, Ti 30%; stretches Ti–O antisymmetrically"}, {"frequency_cm-1": 757, "symmetry": "A", "area_percent_of_strongest": 29, "kinetic_energy_and_motion": "O 99%; stretches Ti–O symmetrically"}, {"frequency_cm-1": 767, "symmetry": "B", "area_percent_of_strongest": 2, "kinetic_energy_and_motion": "O 94%; stretches Ti–O"}], "optical_modes_by_where_symmetry_allows_them": {"Raman and infrared": "26A + 25B"}, "mean_electronic_permittivity": 5.03}, "structure": {"cell": {"a": 5.459, "b": 10.56, "c": 5.65, "beta": 93.63}, "sites": [["Pb", "2a", 0.0222, 0, 0.0096], ["Pb", "2a", 0.0091, 0.2711, 0.5024], ["Pb", "2a", 0.4727, 0.5167, 0.5488], ["Ti", "2a", 0.4714, 0.2793, 0.0465], ["O", "2a", 0.1436, 0.9558, 0.3947], ["O", "2a", 0.2014, 0.8154, 0.9011], ["O", "2a", 0.3266, 0.3598, 0.7862], ["O", "2a", 0.3191, 0.3471, 0.2959], ["O", "2a", 0.4117, 0.1117, 0.0399]], "relaxed_in": "r²SCAN", "starting_structure": "a calculated one from the Open Quantum Materials Database"}, "ground_state": {"method": "r²SCAN", "program": "dft", "energy_above_hull_meV_per_atom": 32, "magnetic_order": "none"}, "notes_on_the_results": {"notes": ["Its lines under 50 cm⁻¹ aren't counted among the strongest, in the shares or in the efficiencies. They lie close to the laser's own line, and their areas go nearly as the inverse square of an unsure frequency. As calculated, and in percent of the strongest line above 50 cm⁻¹, those areas are 9 at 29, 9 at 40 and under 1 at 49 cm⁻¹.", "In the vibration at 148 cm⁻¹, with the largest move of an atom taken as 0.1 Å, the first-order changes of length include −0.05 to +0.08 Å for Pb–O (2.20 to 2.57 Å long, and changing most at 2.53).", "For the three strongest lines above 50 cm⁻¹, the sites with at least 15% of the kinetic energy are: Pb2 (22%), Pb3 (17%) and Ti (15%) in the A line at 148 cm⁻¹; O4 (34%), O3 (27%) and O5 (24%) in the A line at 757 cm⁻¹; Pb3 (42%) and Pb1 (32%) in the A line at 110 cm⁻¹. An element's sites are numbered in the structure's order.", "Polar modes are given at their transverse frequencies, with only the Raman area that is scattered within about 15 cm⁻¹ of those. Their longitudinal and oblique waves scatter at other frequencies, up to 777 cm⁻¹, and are left out of the lines, the total and the shares."]}, "run_times": {"this_property": ["r²SCAN DFPT Γ-point phonons, permittivity and Born charges with their ground state (18 atoms, 36 k-points, further k-points of its own for the field's response): 6 s on one H100 GPU.", "r²SCAN DFPT Raman tensors and χ⁽²⁾ with their ground state (18 atoms, 18 k-points, 32-point k-mesh for the density and further k-points of its own for the field's response): 2.7 min on 16 vCPUs (AMD EPYC).", "Together these used 43 vCPU-minutes and 6 s of an H100."]}}